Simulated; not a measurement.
{"formula": "Cs2ZrI4Br2", "space_group": "C2/m", "property": "spin–orbit splittings at the band edges", "method": {"name": "r²SCAN with spin–orbit coupling", "program": "dft", "known_error": "In our tests on 11 semiconductors with no atom heavier than tellurium, r²SCAN's split-off energies were typically 5% under the measured ones (in Carrier and Wei, arXiv:cond-mat/0403409), while its gaps are usually too narrow, and its spin splittings have had only one test against measurement (Sakano et al., arXiv:1205.3005)."}, "notes": ["The bands, and so the gap, were made self-consistent with spin–orbit coupling, with no atom moved.", "The crystal has an inversion, which with time reversal keeps every level twofold, so no band's spins are split.", "Coordinates of k are in the reciprocal axes of the conventional cell.", "The remaining notes are on the crystal's structure and ground state.", "The gap of a halide in r²SCAN+rVV10 is typically 25 to 35% too narrow, by our tests.", "With spin–orbit coupling a gap in r²SCAN+rVV10 is usually too narrow, so it needn't be nearer the real one than the gap without."], "values": {"r²SCAN_gap_without_the_coupling_eV": 2.27, "r²SCAN_gap_with_the_coupling_eV": 2.09, "valence_top_at": "Γ", "conduction_bottom_at": "zone-boundary point k = (1, 0, −0.5)", "valence_spin_splitting_meV": 0, "valence_spin_splitting_coefficient_α_eV_Å": 0, "conduction_spin_splitting_meV": 0, "conduction_spin_splitting_coefficient_α_eV_Å": 0}, "structure": {"cell": {"a": 13.493, "b": 8.147, "c": 6.642, "beta": 94.91}, "sites": [["Cs", "4i", 0.339, 0, 0.724], ["Zr", "2a", 0, 0, 0], ["I", "8j", 0.0947, 0.2502, 0.7779], ["Br", "4i", 0.1524, 0, 0.2686]], "relaxed_in": "r²SCAN+rVV10", "starting_structure": "a calculated one from the Alexandria database"}, "ground_state": {"method": "r²SCAN+rVV10", "program": "dft", "energy_above_hull_meV_per_atom": 24, "magnetic_order": "none"}, "notes_on_the_results": {"notes": ["Without the coupling, neither edge is a threefold level that lies clear of the other bands, so no split-off energy is given."]}, "run_times": {"this_property": ["r²SCAN single point, 2 runs (9 atoms): 13 s (30 k-points) and 23 s (96 k-points) on 4 vCPUs (Intel Xeon).", "r²SCAN single point with band energies (9 atoms, 30 k-points, bands at 67 k-points): 24 s on 16 vCPUs (Intel Xeon).", "r²SCAN single point with band energies, 2 runs (9 atoms, 30 k-points): 18 s (bands at 15 k-points) and 20 s (bands at 32 k-points) on 4 vCPUs (Intel Xeon).", "r²SCAN+SOC single point with band energies (9 atoms, 30 k-points, with a search for the band edges over many further k-points): 16 s on 16 vCPUs (Intel Xeon).", "Together these used 16 vCPU-minutes."]}}